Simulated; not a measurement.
{"formula": "Mn3O4", "space_group": "I4_1/amd", "property": "how the gap and the moments change with volume and pressure", "method": {"name": "a calculation under pressure, starting from the crystal as relaxed in AM05", "program": "VASP 6.6.1", "run_in": "AM05", "as_run": ["VASP calculated the response to pressure, in AM05."], "in_general": "The crystal is held at 2% less and more volume, or 1% if its gap is narrow, with its shape and atoms relaxed, in the ground state's own method and magnetic order. The gap is that method's own, and not a hybrid's. No slope counts where the two sides differ widely, as when another band edge or spin state takes over. Our DFT code or VASP gives each cell's forces, stress, moments and levels. Our DFT code relaxes the atoms, and our own scripts do so for VASP, whose stress they correct for its cutoff. They also choose the cells and take differences."}, "values": {"gap's_slope_with_the_logarithm_of_the_volume_in_eV": 3.49, "gap's_slope_with_pressure_in_meV_per_GPa": -29.2, "least_direct_gap's_slope_with_the_logarithm_of_the_volume_in_eV": 3.5, "growth_of_the_moments_for_1%_more_volume_in_%": 0.37, "bulk_modulus_under_hydrostatic_pressure_in_GPa": 120}, "structure": {"origin_choice": 2, "cell": {"a": 5.692, "c": 9.356}, "sites": [["Mn", "4a", 0, 0.75, 0.125], ["Mn", "8d", 0, 0, 0.5], ["O", "16h", 0, 0.0249, 0.2554]], "relaxed_in": "AM05", "starting_structure": "a measured one from the Crystallography Open Database"}, "notes_on_the_results": {"notes": ["VASP calculated the response to pressure, in AM05.", "Under pressure: with 2% less and more volume (steps of 0.02 in ln V), and the shape and atoms relaxed, in the same magnetic order, the pressure changes by +2.54 and −2.25 GPa, which is a bulk modulus of 120 GPa. Each 1% of volume changes a by 0.18% and c by 0.63%.", "The AM05 gap changes by −71 meV when squeezed and by +69 meV when stretched, so dE/d ln V is 3.49 eV and dE/dP is −29.2 meV per GPa.", "The least direct gap changes by −71 meV when squeezed and by +69 meV when stretched, so its dE/d ln V is 3.50 eV and its dE/dP is −29.2 meV per GPa.", "The integral of the spin density's size, which is 1.69 μB per atom, changes by −0.79% when squeezed and by +0.69% when stretched, so d ln m/d ln V is 0.37."]}, "run_times": {"this_calculation": ["The learned potential PET-OMat, finite-difference Hessian to precondition DFT's relaxation, 8 runs (14 atoms): 9 to 16 s each on 4 vCPUs (Intel Xeon), summing to 84 s.", "VASP, AM05 relaxation in a fixed cell, 8 runs (14 atoms, 245 k-points, spin-polarised): from 4.7 min (2 steps) to 15 min (4 steps) on 16 vCPUs (AMD EPYC), summing to 63 min.", "VASP, AM05 single point with band energies, 3 runs (14 atoms, 245 k-points, bands at 78 k-points, spin-polarised): 6.8 to 9.9 min each on 16 vCPUs, summing to 26 min.", "Together these used 24 vCPU-hours."]}}